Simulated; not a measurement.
{"formula": "La5Ag", "space_group": "P4/mmm", "property": "orbital make-up of the electronic states", "method": {"name": "r²SCAN, with Löwdin's projections of the states", "program": "our DFT code", "known_error": "In our tests on 61 crystals, our DFT code and VASP agreed within 0.05 eV on a centre and 1 point on a share nine times in ten, but another choice of orbitals often changes a share by 10 to 60% of itself, and typically moves a centre by 0.1 eV, or by 0.3 for an early metal's d and 0.7 for a metal's p."}, "notes": ["Our DFT code projects the states on free atoms' orbitals, made orthogonal by Löwdin's method, and our own script averages over energy, so counts and shares are approximate.", "The remaining notes are on the crystal's structure and ground state.", "r²SCAN can give a metal moments that are too large, or that the real one lacks, and can choose the wrong order."], "structure": {"cell": {"a": 3.825, "c": 14.322}, "sites": [["La", "1a", 0, 0, 0], ["La", "2g", 0, 0, 0.368], ["La", "2h", 0.5, 0.5, 0.1827], ["Ag", "1d", 0.5, 0.5, 0.5]], "relaxed_in": "r²SCAN", "starting_structure": "a calculated one from the Alexandria database"}, "values": {"filled_shells": null, "shares_at_the_fermi_level_percent": null}, "ground_state": {"method": "r²SCAN", "program": "our DFT code", "energy_above_hull_meV_per_atom": 0, "magnetic_order": "antiferromagnetic"}, "notes_on_the_results": {"notes": ["A run for this analysis departs from the ground state's: the energy differs by over 25 meV per atom and a moment differs by 0.32 μB. So one of the two isn't converged, or they are in different states. For that reason its figures, which follow, don't count as the crystal's values. Filled states per atom, of the shells that this analysis covers, with their centre, and in brackets their mean energies around the 10% and the 90% mark: La 5d, 2.3 electrons at −0.84 eV (−2.26 to −0.13); La 4f, 0.1 electrons at −0.55 eV (−2.45 to −0.07); Ag 4d, 9.7 electrons at −4.98 eV (−5.17 to −4.76). Energies are from the Fermi level, and states are counted down to −12 eV, or −17 for La 5d. A shell may have gaps between its marks, and a little weight in a distant band can pull either one far out. The d shell of La is wide enough to take in part of its neighbours' states, so its count can be too high. The f shell of La is empty in the free atom, so what is counted in it is mixed in from other states, and depends much on the projection.", "A run for this analysis departs from the ground state's: the energy differs by over 25 meV per atom and a moment differs by 0.32 μB. So one of the two isn't converged, or they are in different states. For that reason its figures, which follow, don't count as the crystal's values. States at the Fermi level, per eV and per atom of each element: La 5d 1.242, La 4f 0.115 and Ag 4d 0.073. So the states there are 81% La 5d, 7% La 4f, 1% Ag 4d and 11% in other orbitals. The d shell of La is wide enough to take in part of its neighbours' states, so its share can be too high. The f shell of La is empty in the free atom, so its share depends much on the projection. All the states, of both spins, per eV and atom: 1.286 at the Fermi level. Below it they average 1.512 over 0.3 eV and 1.358 over 1.5 eV, and above it 1.535 and 1.551. Within 1.5 eV of the Fermi level, and averaged over about 0.1 eV, that density is highest (2.15) at the upper end of that range. It is lowest (0.93) at the lower end of that range."]}, "run_times": {"this_property": ["Our DFT code, r²SCAN single point with density of states, 4 runs (6 atoms, 1,445-point k-mesh for the density of states, spin-polarised): from 70 s (243 k-points) to 2.9 min (784 k-points) on 16 vCPUs (AMD EPYC), summing to 7.9 min."]}}